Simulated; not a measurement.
{"formula": "SrPH", "space_group": "P2_1/m", "property": "electric field gradients and quadrupole couplings", "method": {"name": "r²SCAN", "program": "dft", "known_error": "In our tests on 74 crystals, 83 quadrupole couplings of various elements lay typically 10% from the measured ones, and within 25% four times in five, though small ones can be far off."}, "notes": ["The gradients are for atoms at rest. Vzz is the tensor's principal value of largest size. A coupling is the size of eQVzz/h, for the isotope's tabulated quadrupole moment Q (Stone, IAEA, INDC(NDS)-0833, 2021).", "Our tests had no ²H."], "values": {"sites": {"Sr": {"Vzz_1e21_V_per_m2": -0.83, "asymmetry": 0.17, "isotope": "87Sr", "quadrupole_coupling_size_MHz": 6.1, "highest_NQR_line_MHz": 1.02}, "P": {"Vzz_1e21_V_per_m2": 10.6, "asymmetry": 0.0}, "H": {"Vzz_1e21_V_per_m2": 1.62, "asymmetry": 0.01, "Vzz_axis": "towards a neighbouring P", "isotope": "2H", "quadrupole_coupling_size_MHz": 0.112, "highest_NQR_line_MHz": 0.084}}}, "structure": {"cell": {"a": 4.287, "b": 4.669, "c": 6.334, "beta": 97.01}, "sites": [["Sr", "2e", 0.2491, 0.25, 0.2489], ["P", "2e", 0.2579, 0.25, 0.7551], ["H", "2e", 0.9689, 0.25, 0.6131]], "relaxed_in": "r²SCAN", "starting_structure": "a calculated one from the Alexandria database"}, "ground_state": {"method": "r²SCAN", "program": "dft", "energy_above_hull_meV_per_atom": 0, "magnetic_order": "none"}, "notes_on_the_results": {"notes": ["The remaining notes are on the crystal's structure and ground state.", "At its size, the gap in r²SCAN is typically 20 to 40% too narrow, by our tests, and can be under half the real one."]}, "run_times": {"this_property": ["r²SCAN single point with electric field gradients (6 atoms, 280 k-points): 10 s on 4 vCPUs (Intel Xeon)."]}}